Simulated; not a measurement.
{"material": "amorphous Ca₄₀Zr₄₀Cu₂₀", "nominal_atomic_percent": {"Ca": 40.0, "Cu": 20.0, "Zr": 40.0}, "how_its_cells_were_made": "The learned potential PET-MAD-S 1.6 cooled 6 melts of about 100 atoms (starting temperature 1900 to 2200 K) at 21 to 24 K/ps, with its pressure corrected to DFT's, to 45% of their starting temperature, and then to 300 K in a few ps. VASP, in r²SCAN at one k-point, without spin, then relaxed each glass's atoms and volume at 0 K. So fast a quench leaves more disorder than a real glass has, and the composition may really crystallise or unmix.", "caution": "Some of these results are doubtful; see the notes after them.", "cell": "Number 5 of 6. One cell's values scatter about the glass's.", "atoms_in_the_cell": {"Ca": 40, "Cu": 20, "Zr": 40}, "structure": {"method": "A learned potential's quench, relaxed in r²SCAN by VASP.", "cubic_cell_side_angstrom": 14.058, "positions_angstrom": {"Ca": [[3.69, 1.36, 12.03], [9.23, 10.26, 6.09], [2.68, 6.92, 1.37], [5.87, 2.55, 1.3], [6.54, 1.09, 9.32], [12.43, 5.51, 10.92], [9.33, 7.62, 9.97], [5.53, 5.65, 3.25], [6.06, 4.64, 9.87], [13.52, 12.9, 11.23], [6.95, 3.46, 6.4], [13.87, 4.3, 13.93], [5.59, 5.63, 13.44], [4.8, 13.64, 6.48], [1.57, 9.82, 10.09], [7.55, 1.32, 12.85], [3.99, 6.4, 6.52], [12.1, 0.64, 7.59], [0.13, 2.3, 10.47], [1.43, 13.2, 7.59], [11.69, 7.23, 7.51], [1.06, 6.7, 8.56], [3.9, 2.32, 4.22], [7.62, 7.0, 6.8], [11.87, 11.14, 8.44], [4.01, 9.09, 13.03], [2.51, 5.15, 11.56], [8.83, 13.63, 6.93], [8.96, 4.97, 12.56], [9.78, 3.48, 8.94], [1.36, 4.87, 4.17], [5.46, 10.07, 6.88], [7.3, 0.74, 4.11], [13.28, 3.9, 6.92], [9.99, 13.88, 10.72], [4.31, 12.17, 10.03], [2.96, 2.86, 7.93], [11.21, 2.08, 13.42], [5.32, 8.15, 9.95], [8.11, 11.0, 9.68]], "Cu": [[6.25, 10.51, 11.77], [13.29, 12.51, 0.01], [1.46, 9.71, 0.37], [8.97, 0.51, 1.41], [13.85, 10.39, 12.49], [8.0, 4.48, 1.29], [10.09, 7.5, 5.31], [4.52, 13.5, 3.57], [2.42, 7.55, 4.35], [11.91, 9.62, 5.59], [1.11, 2.0, 5.51], [6.81, 13.09, 11.23], [12.66, 2.5, 4.31], [12.48, 3.6, 2.12], [9.93, 5.13, 6.41], [2.17, 14.01, 4.42], [11.46, 12.33, 5.8], [13.8, 9.21, 7.6], [7.38, 3.44, 3.56], [5.44, 7.88, 1.35]], "Zr": [[6.64, 13.22, 1.51], [2.05, 12.1, 13.39], [8.87, 11.66, 2.96], [11.32, 7.77, 13.32], [5.14, 12.39, 13.29], [2.67, 3.14, 0.86], [11.89, 5.38, 4.15], [12.59, 0.69, 2.06], [10.45, 0.04, 3.85], [11.24, 8.29, 3.14], [6.24, 11.33, 3.93], [8.09, 8.75, 12.72], [8.25, 11.92, 13.22], [10.92, 10.66, 12.4], [1.03, 9.54, 3.01], [8.93, 5.51, 3.91], [0.76, 0.84, 13.89], [9.82, 2.88, 2.43], [2.95, 11.48, 4.52], [0.33, 7.75, 12.91], [10.26, 2.74, 5.32], [10.74, 5.69, 1.36], [13.49, 6.89, 1.89], [13.53, 14.05, 4.76], [3.37, 0.12, 1.29], [4.66, 8.93, 3.72], [2.1, 9.41, 6.47], [12.56, 8.81, 10.72], [12.87, 9.87, 0.86], [0.0, 11.16, 5.42], [11.99, 11.51, 3.29], [8.02, 7.11, 1.12], [0.83, 12.52, 2.27], [13.83, 7.76, 5.03], [9.71, 9.74, 0.95], [6.63, 10.11, 1.12], [10.76, 12.8, 0.68], [7.92, 8.65, 3.59], [0.89, 2.01, 2.6], [3.72, 11.07, 1.67]]}}, "density": {"method": "The volume that VASP's r²SCAN gave after the learned potential's quench.", "known_error": "Against 31 measured amorphous metals it was 3% high on average, and its root-mean-square error in a change was 9%.", "g_per_cm3": 3.9}, "resistivity": {"method": "Calculated by the Kubo–Greenwood formula, in r²SCAN without spin, by our plane-wave PAW DFT code, at 500 eV on a shifted 3×3×3 mesh. The formula's delta function is broadened to a half-width of 0.1 eV at 1/e of its height. The conductivity is averaged over the axes. The structure is VASP's relaxed one, with no thermal motion, so the temperature enters only by the Fermi function. Spin–orbit coupling, localisation beyond the cell, and a real sample's impurities, voids and surfaces are left out.", "known_error": "It narrowly missed our bar on 93 measured amorphous metals with under 40% of Mn, Fe and Co. It was about 10% low on average, and the root-mean-square error of the logarithm was 26% (32% among films), against 53% for one constant. By a split made afterwards, the 71 that are based on transition metals give 21% against 28%, with 83% of clearly different pairs in the right order, where our bar is 85%. All ten that measure over 300 µΩ cm came out at 0.4 to 0.7 of that. Only one of the 93 held nitrogen, and none was a boride or phosphide of an early transition metal.", "at_300_k_microohm_cm": 187.0, "at_other_broadenings_microohm_cm": {"0.05 eV": 190.0, "0.2 eV": 183.0, "0.4 eV": 180.0}, "notes_on_the_results": {"cautions": ["Among the checked alloys that were calculated at 100 to 200 µΩ cm, one constant did as well as this method (22%), so a small difference from another such alloy may not be real."]}}, "density_of_states": {"method": "Our sums over the same levels, in r²SCAN without spin, by our plane-wave PAW DFT code, each broadened by exp(−x²/s²) with s = 0.15 eV, and counting both spins.", "known_error": "It wasn't checked against measurements. A measured Sommerfeld coefficient is larger than the bare one, by the electrons' coupling to vibrations and spins.", "at_the_fermi_level_per_ev_and_atom": 0.98}, "notes_on_the_results": {"caution": ["Some or all of this alloy's cells have partly unmixed, into domains about as wide as a cell. So the values can depend on the cell's size, and needn't be a uniform glass's."]}, "run_times": ["r²SCAN ground state and Kubo–Greenwood sums in our DFT code (100 atoms): 601 s on 16 vCPUs (AMD EPYC)."]}